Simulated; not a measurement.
{"formula": "CaCr2F12", "space_group": "P-1", "property": "magnetic ground state among collinear orders", "method": {"name": "r²SCAN+U+rVV10 (U = 1 eV on Cr)", "program": "dft", "known_error": "On oxides and halides with a U in our tests, it told rightly whether a magnet has a net moment or is an antiferromagnet in 158 of 184, missed measured ordered moments by 0.3 μB on average, and gave an order to 10 of 11 that really have none. Its competing phases and elements may have used one too. Put on one zero, their energies agreed within 0.13 meV per atom in nine of ten, but about one magnetic run in fifty ended in another state."}, "notes": ["The moments are spins alone, and a site's is that within a sphere whose radius is about 0.4 of its atom's shortest bond.", "In our tests on five chlorides and bromides, the gap in r²SCAN with a U was up to 1.5 eV too narrow. We have tested no fluoride, whose gap may be several eV too narrow."], "caution": "Some of these results are doubtful; see the notes after them.", "values": {"magnetic_order": "ferromagnetic", "kind_of_order_is_decided_in_this_method": false, "net_moment_μB_per_formula_unit": 2.0, "magnetisation_T": 0.12, "site_moments_μB": {"Cr": 0.84}, "list_of_orders": [{"order": "parallel spins", "energy_meV_per_magnetic_atom": 0}, {"order": "spins opposed in none of the Cr–Cr pairs at 4.64 Å, none at 5.10 Å and all at 5.28 Å", "energy_meV_per_magnetic_atom": 0.1}, {"order": "spins opposed in half of the Cr–Cr pairs at 4.64 Å, none at 5.10 Å and all at 5.28 Å", "energy_meV_per_magnetic_atom": 0.5}, {"order": "spins opposed in half of the Cr–Cr pairs at 4.64 Å, none at 5.10 Å and none at 5.28 Å", "energy_meV_per_magnetic_atom": 0.6}, {"order": "spins opposed in all of the Cr–Cr pairs at 4.64 Å, none at 5.10 Å and none at 5.28 Å", "energy_meV_per_magnetic_atom": 0.6}]}, "structure": {"cell": {"a": 4.861, "b": 5.341, "c": 8.671, "alpha": 74.8, "beta": 90.55, "gamma": 64.96}, "sites": [["Ca", "1a", 0, 0, 0], ["Cr", "2i", 0.2441, 0.5215, 0.7241], ["F", "2i", 0.0161, 0.2752, 0.1542], ["F", "2i", -0.0031, 0.7358, 0.549], ["F", "2i", 0.0424, 0.2988, 0.7719], ["F", "2i", 0.4161, 0.7449, 0.7138], ["F", "2i", 0.4871, 0.2878, 0.6303], ["F", "2i", 0.5042, 0.718, 0.0821]], "relaxed_in": "r²SCAN+U+rVV10 (U = 1 eV on Cr)", "starting_structure": "a calculated one from the Materials Project"}, "ground_state": {"method": "r²SCAN+U+rVV10", "program": "dft", "energy_above_hull_meV_per_atom": 0}, "notes_on_the_results": {"notes": ["By their coarse meshes of k-points, the list's energies can be several meV off.", "The lowest orders that were compared lie within 1 meV per magnetic atom of each other, so in this method the crystal would order only below about 10 K, if at all, unless other pairs of spins couple more strongly.", "The magnetic order is undecided, since the lowest states are too close to rank with confidence. One of them has opposed spins and no net moment, and the values are for another.", "This is the lowest state found from 17 collinear starts. The list's distances and energies, per Cr, are from rougher runs with fewer k-points, on the structure relaxed from parallel spins. With the full k-points, and relaxed only where that promised a gain, the best other state lies 0.1 meV per Cr higher. In the rougher runs, an opposed order at +1.0 meV per Cr has a gap in r²SCAN+U+rVV10 that is 0.18 eV wider than parallel spins'. The list leaves out further states, from +0.7 up.", "The electrons with a U may settle in several states, and this is the lowest that a search found in this cell."]}}